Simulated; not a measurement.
{"material": "amorphous Lu₂O₃ on Si", "family": "amorphous insulators on silicon, germanium and other cubic channels", "design": {"channel": "Si", "host": "Lu", "guest": null, "share": 0.5, "nitrogen": 0}, "what": "one periodic stack of amorphous Lu₂O₃ and Si(001), with two interfaces", "formula": "Lu44O82Si88", "method": "A stack is periodic, with two abrupt interfaces on Si(001), and has no native oxide, interlayer, hydrogen or fixed charge. The insulator has just enough extra anions to take the electrons of the faces' cut bonds. The insulator was melted and quenched between the faces by the learned potential PET-MAD, with every mass set to 25 u, under restraints that keep the channel whole, its back bonds free of anions, the anions apart and the film unpolarised. Then r²SCAN relaxed it for up to about eight steps at one k-point, with the channel's inner planes held, and lined up the two sides by the potentials at their atoms. The insulator's edges are medians over 6 cells of the glass alone, which PET-MAD quenched and r²SCAN relaxed. They are from PBE0 with 1/ε∞ of exact exchange, in one snapshot of PET-MAD's zero-point and 300 K vibrations. The channel's edges are HSE06's at r²SCAN's lattice, with the valence edge raised as spin–orbit coupling raises r²SCAN's. The code is our DFT code, but for the channel's lattice and spin–orbit shift and the glass's ε∞, which are VASP's.", "check_against_measurements": {"summary": "This method failed its check, against internal photoemission from one group on 12 channels and photoemission from seven groups on silicon. Between channels, a change in the insulator's conduction edge over the channel's valence edge was 0.68 eV off (root mean square), where 0.5 was allowed and predicting no change gives 0.70. A change of insulator was 0.69 eV off for electrons, against 0.64, and 0.87 for holes, against 0.92. Without silica, both were about twice as far off as predicting no change. Against internal photoemission, the conduction edges of insulators other than silica lay 0.5 eV too low on silicon, on average, and 0.5 eV too high on germanium. Barriers for holes were 0.7 eV too high on average, and Al₂O₃'s and HfO₂'s on silicon 0.9 to 2.3 eV too high. Nine of the alloy channels weren't compared, SiGe among them. The channel's gap, which the barrier for electrons subtracts, is unchecked, as are the density, the permittivity and the bonds.", "properties": {}}, "caveats": ["The potential feels no long-range field, and it sets where the ions near the interface end up, and so the interface's dipole. Melting eight pairs again in r²SCAN moved their mean barriers by up to 0.7 eV, and the standard errors leave that out.", "A stack has a gap if r²SCAN gives it over 0.3 eV at its one k-point. The others are averaged in, and the mean is unsound if they are the majority.", "By our own rule, a cell is partly crystallised if its cations' strongest Bragg peak is over half a perfect crystal's. Glassy ones have 0.15 to 0.4 of it, and some lie between.", "The hybrid's gaps of these glasses can miss those of real films by about 2 eV either way. Silica's is 9.9 eV against a measured 8.9 (Afanas'ev and Stesmans, 2000)."], "against_photoemission": "In this design's mean, the insulator's conduction edge over the channel's valence edge is 0.21 eV below one group's measured value, and the barrier for holes is 0.30 eV above what follows from that group's gap of the insulator.", "this_stack": {"electron_barrier_ev": 1.528, "hole_barrier_ev": 2.849, "r2scan_gap_at_one_k_point_ev": 1.28}, "mean_of_all_stacks": {"electron_barrier_ev": 1.777, "hole_barrier_ev": 2.6, "percent_with_a_gap": 90.0}, "partly_crystallised": false, "strongest_bragg_peak_of_the_cations": 0.235, "mean_atom_of_the_channel_faces": {"bonds_to_insulator_anions": 2.0, "bonds_to_insulator_cations": 0.0, "bonds_along_the_face": 0.0, "share_with_under_four_bonds": 0.0}, "largest_force_left_ev_angstrom": 0.038, "quench_ps": 13.8, "structure_from_learned_potential": {"lattice_angstrom": [[10.88, 0.0, 0.0], [0.0, 10.88, 0.0], [0.0, 0.0, 29.843]], "sites_fractional": [["Si", 0.0213, 0.0194, 0.4566], ["Si", 0.2352, 0.2241, 0.4656], ["Si", 0.9682, 0.4723, 0.4515], ["Si", 0.2583, 0.7762, 0.4614], ["Si", 0.4779, 0.9715, 0.4562], ["Si", 0.7577, 0.2567, 0.4497], ["Si", 0.5332, 0.516, 0.46], ["Si", 0.7273, 0.7404, 0.4462], ["Si", 0.1287, 0.367, 0.415], ["Si", 0.3717, 0.1229, 0.4144], ["Si", 0.1291, 0.8794, 0.4106], ["Si", 0.374, 0.6248, 0.4185], ["Si", 0.62, 0.375, 0.4086], ["Si", 0.8762, 0.1179, 0.4091], ["Si", 0.6091, 0.8722, 0.4047], ["Si", 0.8756, 0.6259, 0.4073], ["Si", 0.0019, 0.2493, 0.3654], ["Si", 0.2516, 0.0029, 0.3648], ["Si", 0.004, 0.7527, 0.3649], ["Si", 0.2512, 0.499, 0.3691], ["Si", 0.4947, 0.2464, 0.3659], ["Si", 0.7472, 0.9967, 0.3641], ["Si", 0.4882, 0.7403, 0.3638], ["Si", 0.7484, 0.4989, 0.3633], ["Si", 0.125, 0.125, 0.319], ["Si", 0.375, 0.375, 0.319], ["Si", 0.125, 0.625, 0.319], ["Si", 0.375, 0.875, 0.319], ["Si", 0.625, 0.125, 0.319], ["Si", 0.875, 0.375, 0.319], ["Si", 0.625, 0.625, 0.319], ["Si", 0.875, 0.875, 0.319], ["Si", 0.0, 0.0, 0.2734], ["Si", 0.25, 0.25, 0.2734], ["Si", 0.0, 0.5, 0.2734], ["Si", 0.25, 0.75, 0.2734], ["Si", 0.5, 0.0, 0.2734], ["Si", 0.75, 0.25, 0.2734], ["Si", 0.5, 0.5, 0.2734], ["Si", 0.75, 0.75, 0.2734], ["Si", 0.125, 0.375, 0.2279], ["Si", 0.375, 0.125, 0.2279], ["Si", 0.125, 0.875, 0.2279], ["Si", 0.375, 0.625, 0.2279], ["Si", 0.625, 0.375, 0.2279], ["Si", 0.875, 0.125, 0.2279], ["Si", 0.625, 0.875, 0.2279], ["Si", 0.875, 0.625, 0.2279], ["Si", 0.0, 0.25, 0.1823], ["Si", 0.25, 0.0, 0.1823], ["Si", 0.0, 0.75, 0.1823], ["Si", 0.25, 0.5, 0.1823], ["Si", 0.5, 0.25, 0.1823], ["Si", 0.75, 0.0, 0.1823], ["Si", 0.5, 0.75, 0.1823], ["Si", 0.75, 0.5, 0.1823], ["Si", 0.125, 0.125, 0.1367], ["Si", 0.375, 0.375, 0.1367], ["Si", 0.125, 0.625, 0.1367], ["Si", 0.375, 0.875, 0.1367], ["Si", 0.625, 0.125, 0.1367], ["Si", 0.875, 0.375, 0.1367], ["Si", 0.625, 0.625, 0.1367], ["Si", 0.875, 0.875, 0.1367], ["Si", 0.0028, 0.9956, 0.0924], ["Si", 0.2541, 0.248, 0.0901], ["Si", 0.0004, 0.5002, 0.0885], ["Si", 0.248, 0.7508, 0.0875], ["Si", 0.4985, 0.0025, 0.0887], ["Si", 0.7474, 0.2524, 0.0908], ["Si", 0.4929, 0.5077, 0.0897], ["Si", 0.7552, 0.747, 0.0923], ["Si", 0.1284, 0.3711, 0.0443], ["Si", 0.378, 0.1305, 0.0394], ["Si", 0.1176, 0.8751, 0.0416], ["Si", 0.3701, 0.6299, 0.0376], ["Si", 0.6208, 0.3815, 0.0462], ["Si", 0.8813, 0.1246, 0.0495], ["Si", 0.6332, 0.8727, 0.048], ["Si", 0.8758, 0.6295, 0.0422], ["Si", 0.0224, 0.2199, 0.0019], ["Si", 0.2288, 0.0176, 0.9978], ["Si", 0.9666, 0.7771, 0.9919], ["Si", 0.2521, 0.4805, 0.9928], ["Si", 0.4794, 0.292, 0.9948], ["Si", 0.7714, 0.9915, 0.0043], ["Si", 0.5418, 0.73, 0.9989], ["Si", 0.7347, 0.5148, 0.9993], ["Lu", 0.5013, 0.2612, 0.5459], ["O", 0.0069, 0.9606, 0.8468], ["Lu", 0.5883, 0.762, 0.8194], ["O", 0.5019, 0.5657, 0.7153], ["Lu", 0.9464, 0.164, 0.6347], ["O", 0.8315, 0.5774, 0.6812], ["O", 0.0372, 0.1623, 0.7029], ["Lu", 0.7093, 0.4152, 0.6294], ["O", 0.1798, 0.8847, 0.7645], ["O", 0.9013, 0.1463, 0.5636], ["O", 0.8749, 0.9231, 0.7483], ["O", 0.6413, 0.927, 0.7872], ["Lu", 0.0328, 0.192, 0.8447], ["Lu", 0.6643, 0.9232, 0.911], ["Lu", 0.7046, 0.2587, 0.8212], ["Lu", 0.0561, 0.9623, 0.7141], ["Lu", 0.5108, 0.0422, 0.8239], ["O", 0.556, 0.2848, 0.9482], ["Lu", 0.1829, 0.3085, 0.7194], ["O", 0.9994, 0.7259, 0.9428], ["O", 0.5404, 0.7229, 0.5412], ["O", 0.932, 0.5612, 0.8655], ["Lu", 0.9745, 0.7567, 0.8733], ["O", 0.9613, 0.9691, 0.5029], ["O", 0.7198, 0.0629, 0.9593], ["O", 0.9859, 0.5091, 0.5034], ["O", 0.1427, 0.1709, 0.6019], ["Lu", 0.298, 0.2922, 0.8274], ["O", 0.601, 0.3451, 0.6882], ["O", 0.5945, 0.4219, 0.7873], ["O", 0.3789, 0.6234, 0.9214], ["O", 0.5036, 0.4572, 0.5089], ["Lu", 0.4914, 0.2349, 0.7442], ["O", 0.4098, 0.3709, 0.5939], ["Lu", 0.1608, 0.6814, 0.7475], ["O", 0.8573, 0.8818, 0.9806], ["O", 0.6882, 0.0823, 0.8624], ["O", 0.2081, 0.4115, 0.6547], ["Lu", 0.4219, 0.5376, 0.7848], ["O", 0.5363, 0.8196, 0.9547], ["Lu", 0.4212, 0.4198, 0.6659], ["O", 0.1745, 0.7405, 0.5033], ["O", 0.6577, 0.2536, 0.5924], ["Lu", 0.2358, 0.5621, 0.8792], ["O", 0.2505, 0.9357, 0.5828], ["O", 0.296, 0.2647, 0.5128], ["O", 0.4252, 0.7483, 0.7829], ["O", 0.2434, 0.5459, 0.561], ["O", 0.4921, 0.2286, 0.8211], ["O", 0.7269, 0.7994, 0.6811], ["Lu", 0.7236, 0.6644, 0.5399], ["Lu", 0.8565, 0.2307, 0.7313], ["O", 0.3105, 0.7234, 0.6968], ["Lu", 0.8772, 0.3452, 0.5413], ["O", 0.2278, 0.1165, 0.8487], ["O", 0.5491, 0.0144, 0.5013], ["O", 0.2207, 0.5649, 0.8029], ["Lu", 0.0691, 0.6304, 0.5504], ["Lu", 0.7625, 0.0123, 0.5236], ["O", 0.8774, 0.3357, 0.6636], ["O", 0.4016, 0.0616, 0.766], ["O", 0.1264, 0.1225, 0.9834], ["O", 0.9504, 0.2643, 0.9574], ["Lu", 0.207, 0.3637, 0.583], ["Lu", 0.8252, 0.9774, 0.8166], ["Lu", 0.3636, 0.8128, 0.9172], ["O", 0.1253, 0.1195, 0.4777], ["O", 0.7619, 0.8171, 0.4909], ["Lu", 0.8631, 0.722, 0.7375], ["O", 0.1246, 0.3854, 0.8663], ["Lu", 0.6917, 0.9687, 0.7188], ["O", 0.8862, 0.1554, 0.7984], ["Lu", 0.0339, 0.4727, 0.8008], ["Lu", 0.622, 0.0861, 0.6273], ["O", 0.3447, 0.3675, 0.7577], ["Lu", 0.3007, 0.0937, 0.6338], ["Lu", 0.7491, 0.5238, 0.837], ["O", 0.6515, 0.6157, 0.4668], ["O", 0.6227, 0.6079, 0.9798], ["Lu", 0.3654, 0.8979, 0.7316], ["O", 0.714, 0.2082, 0.499], ["O", 0.7549, 0.4798, 0.563], ["O", 0.1953, 0.7688, 0.8726], ["O", 0.0711, 0.6672, 0.622], ["O", 0.6751, 0.1606, 0.7546], ["O", 0.2804, 0.9493, 0.9544], ["O", 0.9918, 0.6794, 0.7895], ["Lu", 0.6834, 0.4921, 0.7313], ["O", 0.9956, 0.9563, 0.6273], ["O", 0.664, 0.9519, 0.5803], ["Lu", 0.8991, 0.7823, 0.636], ["O", 0.2335, 0.9596, 0.679], ["O", 0.5176, 0.9484, 0.6812], ["O", 0.404, 0.753, 0.6117], ["O", 0.7941, 0.4501, 0.9551], ["O", 0.3623, 0.2268, 0.6839], ["O", 0.7839, 0.8281, 0.8661], ["Lu", 0.9853, 0.4322, 0.9186], ["Lu", 0.2228, 0.7918, 0.6374], ["O", 0.3865, 0.4513, 0.8561], ["O", 0.0812, 0.4901, 0.7276], ["O", 0.6013, 0.6172, 0.8657], ["O", 0.714, 0.65, 0.7785], ["O", 0.8664, 0.3589, 0.4639], ["O", 0.1632, 0.5028, 0.9491], ["O", 0.8846, 0.2932, 0.8748], ["O", 0.8361, 0.4017, 0.7766], ["O", 0.1136, 0.2866, 0.7874], ["O", 0.3699, 0.8764, 0.478], ["Lu", 0.4577, 0.8961, 0.5595], ["O", 0.6672, 0.3785, 0.8766], ["Lu", 0.4335, 0.5766, 0.5687], ["Lu", 0.7504, 0.2581, 0.9289], ["Lu", 0.5263, 0.7197, 0.6682], ["O", 0.5549, 0.5521, 0.628], ["O", 0.4531, 0.0969, 0.5883], ["Lu", 0.0114, 0.497, 0.6585], ["Lu", 0.0771, 0.015, 0.5629], ["Lu", 0.5178, 0.482, 0.9087], ["O", 0.7838, 0.0955, 0.6726], ["Lu", 0.1905, 0.9331, 0.8326], ["O", 0.494, 0.8929, 0.8704], ["O", 0.8846, 0.7298, 0.5694], ["O", 0.0137, 0.4155, 0.5867], ["O", 0.0272, 0.7703, 0.6979], ["O", 0.3717, 0.3925, 0.9772]]}, "structure_after_r2scan": {"lattice_angstrom": [[10.88, 0.0, 0.0], [0.0, 10.88, 0.0], [0.0, 0.0, 29.843]], "sites_fractional": [["Si", 0.025, 0.0216, 0.4575], ["Si", 0.2372, 0.2256, 0.4652], ["Si", 0.9721, 0.4713, 0.4558], ["Si", 0.2632, 0.7824, 0.4604], ["Si", 0.4817, 0.9753, 0.4558], ["Si", 0.7602, 0.2596, 0.4499], ["Si", 0.5351, 0.5188, 0.4607], ["Si", 0.7288, 0.7396, 0.4461], ["Si", 0.1292, 0.369, 0.4161], ["Si", 0.374, 0.1255, 0.4142], ["Si", 0.1301, 0.8819, 0.4105], ["Si", 0.3762, 0.6269, 0.419], ["Si", 0.6215, 0.3773, 0.4092], ["Si", 0.8781, 0.1193, 0.4098], ["Si", 0.6113, 0.8722, 0.4049], ["Si", 0.8802, 0.625, 0.4097], ["Si", 0.0032, 0.2509, 0.3656], ["Si", 0.253, 0.0044, 0.3644], ["Si", 0.0047, 0.7527, 0.3651], ["Si", 0.2518, 0.5002, 0.3691], ["Si", 0.4969, 0.2484, 0.3656], ["Si", 0.7487, 0.9978, 0.3643], ["Si", 0.4894, 0.7413, 0.3637], ["Si", 0.7514, 0.501, 0.364], ["Si", 0.125, 0.125, 0.319], ["Si", 0.375, 0.375, 0.319], ["Si", 0.125, 0.625, 0.319], ["Si", 0.375, 0.875, 0.319], ["Si", 0.625, 0.125, 0.319], ["Si", 0.875, 0.375, 0.319], ["Si", 0.625, 0.625, 0.319], ["Si", 0.875, 0.875, 0.319], ["Si", 0.0, 0.0, 0.2734], ["Si", 0.25, 0.25, 0.2734], ["Si", 0.0, 0.5, 0.2734], ["Si", 0.25, 0.75, 0.2734], ["Si", 0.5, 0.0, 0.2734], ["Si", 0.75, 0.25, 0.2734], ["Si", 0.5, 0.5, 0.2734], ["Si", 0.75, 0.75, 0.2734], ["Si", 0.125, 0.375, 0.2279], ["Si", 0.375, 0.125, 0.2279], ["Si", 0.125, 0.875, 0.2279], ["Si", 0.375, 0.625, 0.2279], ["Si", 0.625, 0.375, 0.2279], ["Si", 0.875, 0.125, 0.2279], ["Si", 0.625, 0.875, 0.2279], ["Si", 0.875, 0.625, 0.2279], ["Si", 0.0, 0.25, 0.1823], ["Si", 0.25, 0.0, 0.1823], ["Si", 0.0, 0.75, 0.1823], ["Si", 0.25, 0.5, 0.1823], ["Si", 0.5, 0.25, 0.1823], ["Si", 0.75, 0.0, 0.1823], ["Si", 0.5, 0.75, 0.1823], ["Si", 0.75, 0.5, 0.1823], ["Si", 0.125, 0.125, 0.1367], ["Si", 0.375, 0.375, 0.1367], ["Si", 0.125, 0.625, 0.1367], ["Si", 0.375, 0.875, 0.1367], ["Si", 0.625, 0.125, 0.1367], ["Si", 0.875, 0.375, 0.1367], ["Si", 0.625, 0.625, 0.1367], ["Si", 0.875, 0.875, 0.1367], ["Si", 0.0031, 0.994, 0.0927], ["Si", 0.2545, 0.2477, 0.0905], ["Si", 0.0001, 0.5002, 0.0893], ["Si", 0.2475, 0.751, 0.0878], ["Si", 0.4984, 0.0025, 0.0892], ["Si", 0.7474, 0.2519, 0.0914], ["Si", 0.4927, 0.5076, 0.0898], ["Si", 0.7545, 0.748, 0.0925], ["Si", 0.1275, 0.371, 0.0457], ["Si", 0.3776, 0.1291, 0.0399], ["Si", 0.1167, 0.8727, 0.0416], ["Si", 0.3693, 0.6306, 0.0377], ["Si", 0.6207, 0.38, 0.047], ["Si", 0.8804, 0.1239, 0.0507], ["Si", 0.6319, 0.8737, 0.0483], ["Si", 0.8752, 0.6286, 0.0429], ["Si", 0.0226, 0.2193, 0.004], ["Si", 0.2279, 0.0166, 0.999], ["Si", 0.9651, 0.7738, 0.9924], ["Si", 0.2513, 0.4797, 0.9943], ["Si", 0.4788, 0.2912, 0.9965], ["Si", 0.772, 0.9904, 0.0053], ["Si", 0.5408, 0.7303, 0.9995], ["Si", 0.7329, 0.5145, 0.0008], ["Lu", 0.4962, 0.2668, 0.5451], ["O", 0.0047, 0.9568, 0.848], ["Lu", 0.5871, 0.7697, 0.8171], ["O", 0.5069, 0.5699, 0.7172], ["Lu", 0.9525, 0.1912, 0.6343], ["O", 0.8346, 0.5912, 0.6813], ["O", 0.0412, 0.1711, 0.7023], ["Lu", 0.7066, 0.4254, 0.6302], ["O", 0.1803, 0.8927, 0.7633], ["O", 0.892, 0.135, 0.5669], ["O", 0.8776, 0.9293, 0.7476], ["O", 0.6407, 0.9372, 0.7861], ["Lu", 0.034, 0.1955, 0.8457], ["Lu", 0.6638, 0.9246, 0.9111], ["Lu", 0.7065, 0.2608, 0.8228], ["Lu", 0.0565, 0.968, 0.7097], ["Lu", 0.5086, 0.0462, 0.8247], ["O", 0.5545, 0.2848, 0.9494], ["Lu", 0.1851, 0.315, 0.7199], ["O", 0.9937, 0.7211, 0.9428], ["O", 0.5329, 0.7261, 0.54], ["O", 0.9282, 0.5603, 0.8655], ["Lu", 0.973, 0.7555, 0.8721], ["O", 0.9661, 0.9697, 0.5038], ["O", 0.7193, 0.0624, 0.9605], ["O", 0.9973, 0.503, 0.5082], ["O", 0.1477, 0.1706, 0.6024], ["Lu", 0.2993, 0.2902, 0.8263], ["O", 0.5935, 0.3511, 0.6868], ["O", 0.6016, 0.4236, 0.7875], ["O", 0.3772, 0.6217, 0.9233], ["O", 0.5031, 0.4606, 0.5098], ["Lu", 0.4938, 0.2382, 0.743], ["O", 0.4037, 0.3735, 0.5942], ["Lu", 0.169, 0.6877, 0.749], ["O", 0.8582, 0.8813, 0.982], ["O", 0.6884, 0.0831, 0.8634], ["O", 0.2032, 0.4163, 0.6546], ["Lu", 0.4313, 0.5401, 0.7889], ["O", 0.5365, 0.8175, 0.9547], ["Lu", 0.4168, 0.4264, 0.6662], ["O", 0.1807, 0.7501, 0.5033], ["O", 0.6693, 0.2665, 0.5896], ["Lu", 0.2339, 0.5604, 0.8806], ["O", 0.2525, 0.937, 0.583], ["O", 0.2987, 0.2669, 0.5128], ["O", 0.4229, 0.7572, 0.7814], ["O", 0.2332, 0.5508, 0.5633], ["O", 0.4951, 0.2329, 0.8218], ["O", 0.723, 0.8062, 0.6812], ["Lu", 0.7196, 0.6771, 0.5416], ["Lu", 0.8625, 0.2336, 0.7333], ["O", 0.3152, 0.7288, 0.6965], ["Lu", 0.8527, 0.3353, 0.5442], ["O", 0.2268, 0.1159, 0.8491], ["O", 0.552, 0.0185, 0.5012], ["O", 0.2259, 0.5688, 0.8046], ["Lu", 0.0675, 0.6489, 0.5476], ["Lu", 0.7647, 0.0101, 0.5226], ["O", 0.8652, 0.3497, 0.672], ["O", 0.3992, 0.07, 0.7667], ["O", 0.1254, 0.1219, 0.9846], ["O", 0.9467, 0.2681, 0.9611], ["Lu", 0.1982, 0.366, 0.5833], ["Lu", 0.8261, 0.9794, 0.8165], ["Lu", 0.3626, 0.8122, 0.9171], ["O", 0.1282, 0.122, 0.4782], ["O", 0.763, 0.819, 0.4904], ["Lu", 0.868, 0.729, 0.7384], ["O", 0.1195, 0.3872, 0.8668], ["Lu", 0.6945, 0.9779, 0.7173], ["O", 0.8874, 0.1575, 0.8006], ["Lu", 0.0338, 0.4779, 0.8018], ["Lu", 0.6352, 0.0894, 0.6239], ["O", 0.3493, 0.3732, 0.7586], ["Lu", 0.309, 0.0979, 0.6341], ["Lu", 0.7438, 0.5295, 0.8358], ["O", 0.6544, 0.6164, 0.469], ["O", 0.6216, 0.608, 0.9812], ["Lu", 0.367, 0.9084, 0.7308], ["O", 0.716, 0.2109, 0.4995], ["O", 0.7588, 0.4955, 0.5653], ["O", 0.1942, 0.7697, 0.8736], ["O", 0.0657, 0.6659, 0.6208], ["O", 0.6794, 0.1702, 0.7541], ["O", 0.2815, 0.9486, 0.9556], ["O", 0.9962, 0.688, 0.7919], ["Lu", 0.6892, 0.4924, 0.7309], ["O", 0.0047, 0.9538, 0.6316], ["O", 0.6662, 0.9462, 0.5791], ["Lu", 0.8978, 0.7833, 0.6366], ["O", 0.2381, 0.9638, 0.6783], ["O", 0.5192, 0.9705, 0.6802], ["O", 0.4028, 0.7563, 0.612], ["O", 0.7919, 0.4509, 0.9565], ["O", 0.3571, 0.2339, 0.6849], ["O", 0.7785, 0.8244, 0.8654], ["Lu", 0.9815, 0.4331, 0.9197], ["Lu", 0.2203, 0.794, 0.6377], ["O", 0.3804, 0.4422, 0.8596], ["O", 0.084, 0.4976, 0.7287], ["O", 0.5731, 0.6089, 0.856], ["O", 0.7164, 0.656, 0.7774], ["O", 0.8663, 0.3618, 0.4673], ["O", 0.1616, 0.4991, 0.9506], ["O", 0.8855, 0.2868, 0.8784], ["O", 0.8409, 0.4071, 0.7795], ["O", 0.1142, 0.2899, 0.7874], ["O", 0.3727, 0.8823, 0.4782], ["Lu", 0.4545, 0.8998, 0.5586], ["O", 0.6708, 0.3843, 0.878], ["Lu", 0.4262, 0.5815, 0.5686], ["Lu", 0.7504, 0.2569, 0.9307], ["Lu", 0.5238, 0.7207, 0.6691], ["O", 0.5501, 0.5571, 0.6278], ["O", 0.4605, 0.1032, 0.5879], ["Lu", 0.0097, 0.5018, 0.6606], ["Lu", 0.0742, 0.0135, 0.5664], ["Lu", 0.514, 0.4782, 0.9089], ["O", 0.7896, 0.1034, 0.6718], ["Lu", 0.1881, 0.9329, 0.8322], ["O", 0.4937, 0.895, 0.8707], ["O", 0.8866, 0.7463, 0.5683], ["O", 0.9932, 0.374, 0.5957], ["O", 0.0335, 0.7704, 0.6984], ["O", 0.3701, 0.3906, 0.9795]]}, "definitions": "The barrier for holes is the channel's valence edge less the insulator's, and that for electrons is the insulator's conduction edge less the channel's. By our own rule, the glass's valence edge passes over one filled level for every 20 anions, which in oxides usually puts it 0.2 to 0.7 eV under the highest, and with nitrogen can put it further. Its conduction edge passes over up to as many empty levels that are spread over fewer than ten atoms.", "run_times": ["r²SCAN and HSE06 on the channel's crystal in our DFT code (8 atoms): 26 s on 16 vCPUs (Intel Xeon).", "melt, quench and vibrations of the glass with PET-MAD, 6 runs (100 atoms): 776 to 1,995 s each on 4 vCPUs (AMD EPYC, Intel Xeon).", "r²SCAN relaxation of the glass in our DFT code, 6 runs (100 atoms): 135 to 831 s each on 16 vCPUs (AMD EPYC).", "levels of the glass in our DFT code, once with HSE06 and twice with dielectric-dependent PBE0, 6 runs (100 atoms): 531 to 915 s each on 16 vCPUs (AMD EPYC, Intel Xeon).", "melt and quench of the insulator on the channel with PET-MAD, 10 runs (214 atoms): 497 to 2,232 s each on 16 vCPUs (AMD EPYC, Intel Xeon).", "r²SCAN relaxation of the stack in our DFT code, 10 runs (214 atoms): 142 to 406 s each on 16 vCPUs (Intel Xeon)."]}